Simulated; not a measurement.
{"material": "amorphous SiO₂/largely crystalline HfO₂ with an oxide layer of 50% Rb and 50% Zr", "family": "dipole layers between amorphous silica and largely crystalline hafnia", "design": {"dopant": "Rb", "codopant": "Zr", "share": 50}, "added_cations_1e14_per_cm2": {"Rb": 3.63, "Zr": 3.63}, "method": "Learned potentials made this structure. NEP89 quenched the two films, and PET-MAD relaxed them, and then, with every mass set to 25 u, melted the middle of the stack at 5000 K, held it at 3200 K for 4.5 ps, cooled it to 1400 K in 9 ps and then to 100 K, and relaxed it. r²SCAN at 500 eV (PAW, Γ point, dipole correction) then relaxed it for up to 12 steps, towards 0.12 eV/Å. Atoms tagged 0 stayed where the potentials put them, and those tagged 2 moved as one body. The undoped stacks' and crystalline oxides' values were calculated beforehand in the DFT code, with the same PAW files. A threshold shift is the vacuum step of a blank, which is the same stack with a layer of HfO₂, less this stack's.", "check_against_measurements": "This method missed its check: for six elements, differences between mean shifts were 0.32 V off, where 0.25 was allowed and predicting no change gives 0.44. That supports a large change's direction, and not its size. The other quantities are unchecked. No measured shift was compared for Rb. No measured shift was compared for Zr.", "limits": "There is no silicon channel, gate metal or fixed charge, and the layer was put at the interface by hand. The potentials have no explicit long-range electrostatics. PET-MAD's energies favour large dipoles more than r²SCAN's do, so it probably exaggerates differences between layers. The slab's free faces can set its gap. The melt's height is fixed by an assumed volume for each oxide, which the added thickness mostly repeats.", "note": "This is one small glass. Its step scatters from glass to glass by 0.6 to 1.2 V, depending on the layer, so only the mean of many is a prediction. A state's shares are as the DFT code divides it among the atoms, and another division would give other shares.", "zero_of_the_shifts": "The blank only adds HfO₂ to HfO₂, which should shift nothing, yet its vacuum step lies 0.26 ± 0.05 V from that of the stack with no layer, for an unknown cause. So the zero of these shifts is unsure by about that much, and those from the blank were mostly more negative than the measured ones.", "threshold_shift_of_all_cells_V": {"mean": -1.13, "standard_error": 0.084, "cells": 127, "mean_from_the_stack_with_no_layer": -0.869}, "r2SCAN": {"vacuum_step_hafnia_less_silica_eV": 0.63, "slab_gap_eV": 3.581, "highest_filled_state_shares": {"Si": 0.0, "O": 0.95, "Hf": 0.05, "Rb": 0.0, "Zr": 0.0}, "lowest_empty_state_shares": {"Si": 0.21, "O": 0.66, "Hf": 0.02, "Rb": 0.05, "Zr": 0.06}, "threshold_shift_V": -2.409, "largest_force_left_eV_per_angstrom": 0.18, "dopants": {"Rb": {"effective_coordination_number": 6.49, "oxygen_bond_angstrom": 2.966, "share_of_its_oxygens_on_Si": 0.83, "share_of_its_oxygens_on_Hf": 0.17}, "Zr": {"effective_coordination_number": 5.18, "oxygen_bond_angstrom": 2.076, "share_of_its_oxygens_on_Si": 0.4, "share_of_its_oxygens_on_Hf": 0.6}}, "Si_O_Si_bridges": 42, "oxygens_on_one_Si": 12, "O_O_bonds": 0}, "structure_from_the_learned_potentials": {"cell_angstrom": [10.5, 10.5, 29.0], "elements": "Si O O Si O O O O O O O O O O Si O O O O Si O Si O Si O O O Si O O Si O Si Si O O O O O Si O O Si Si Si Si Si O O O O O O Si Si O O O Si Si Si Si O O O O O O Si Si O O O O O Hf O O Hf Hf O O O Hf Hf O Hf O Hf O O Hf O O O O O O O O O O Hf Hf O Hf O Hf Hf Hf O O Hf O O O O O O O O Hf O O O O O O Hf O O Hf O Hf Hf O Hf O Hf Hf Hf O O O Rb O Zr Rb O O Zr Zr O O O Rb Zr O O O O Rb", "tags": "011000001100101101111111010100100110011011101011111001101100001100000110122221121212221222111222221221211121111121112211121121211222111122212122111111111111111111", "positions_angstrom": [[5.218, 5.362, 7.912], [2.001, 6.095, 10.567], [8.398, 3.913, 9.316], [4.324, 3.213, 6.023], [1.137, 1.319, 5.838], [6.629, 0.207, 6.041], [0.399, 10.289, 7.993], [4.559, 6.758, 7.353], [3.692, 3.947, 10.379], [2.704, 1.628, 12.631], [2.836, 3.386, 5.381], [2.194, 7.564, 6.568], [0.947, 8.304, 9.88], [7.838, 1.337, 8.158], [0.949, 2.767, 9.142], [9.738, 6.272, 9.987], [4.456, 1.588, 6.151], [9.044, 9.266, 9.546], [5.815, 8.118, 13.207], [2.904, 1.014, 16.536], [5.533, 5.571, 9.471], [4.367, 9.883, 9.396], [3.598, 0.505, 10.281], [6.795, 2.473, 11.867], [0.028, 6.51, 5.42], [0.424, 8.769, 14.169], [10.154, 7.907, 7.574], [0.607, 6.93, 10.666], [5.563, 3.87, 5.146], [4.366, 4.037, 7.445], [1.432, 2.579, 12.24], [4.326, 9.26, 6.2], [7.028, 4.199, 5.848], [9.626, 4.956, 9.044], [0.374, 7.066, 12.241], [3.38, 8.829, 8.565], [7.637, 2.713, 6.057], [5.389, 9.101, 10.458], [7.599, 2.627, 13.236], [1.472, 2.885, 6.117], [4.256, 5.622, 11.932], [6.945, 10.206, 12.507], [5.656, 9.31, 12.112], [0.607, 7.782, 6.25], [2.811, 4.971, 11.362], [0.201, 0.11, 6.371], [10.116, 7.466, 13.619], [6.379, 4.023, 11.393], [0.114, 2.319, 13.119], [2.316, 2.004, 17.712], [4.262, 10.064, 12.585], [1.792, 2.91, 7.709], [9.182, 0.542, 6.06], [5.083, 4.733, 10.79], [8.482, 2.264, 9.308], [9.522, 5.233, 7.47], [7.765, 1.85, 10.7], [1.434, 2.263, 10.604], [10.381, 8.952, 8.806], [7.81, 1.194, 6.556], [5.103, 0.162, 6.593], [3.623, 8.076, 7.139], [0.55, 4.303, 9.378], [10.045, 1.966, 9.031], [5.194, 0.178, 8.2], [0.514, 9.245, 5.536], [6.644, 5.122, 7.143], [0.252, 3.848, 5.644], [9.777, 5.136, 5.882], [3.927, 0.963, 11.832], [5.291, 1.84, 11.874], [8.309, 4.967, 5.161], [7.482, 9.998, 19.785], [5.498, 8.511, 22.029], [5.499, 5.792, 21.844], [2.001, 7.047, 23.426], [2.0, 5.793, 21.844], [9.517, 4.964, 17.942], [9.088, 5.91, 19.799], [5.496, 1.791, 23.418], [9.984, 6.215, 14.649], [3.746, 0.498, 23.782], [5.638, 2.393, 18.013], [7.247, 9.629, 22.315], [0.248, 4.384, 22.332], [1.995, 3.266, 22.036], [7.406, 8.6, 18.359], [7.244, 2.938, 23.852], [8.994, 1.791, 23.42], [8.997, 3.27, 22.039], [6.262, 10.151, 15.643], [3.842, 3.401, 18.628], [8.626, 2.45, 18.625], [7.247, 8.193, 23.848], [1.991, 0.543, 21.831], [9.002, 5.797, 21.85], [8.994, 0.544, 21.831], [2.0, 8.513, 22.028], [0.336, 7.082, 20.081], [0.245, 2.938, 23.853], [5.496, 0.54, 21.83], [5.369, 4.877, 18.19], [3.747, 4.381, 22.325], [2.116, 0.79, 19.749], [0.204, 4.557, 20.172], [5.528, 6.168, 19.731], [3.749, 8.195, 23.847], [2.051, 5.937, 19.737], [7.223, 3.802, 17.847], [0.248, 3.324, 18.172], [7.52, 5.246, 16.452], [3.545, 2.094, 19.997], [5.498, 7.045, 23.427], [7.26, 7.228, 19.893], [4.067, 10.499, 17.163], [0.181, 9.888, 20.212], [7.244, 0.497, 23.787], [3.751, 5.75, 23.799], [7.342, 2.524, 15.989], [9.409, 10.051, 17.874], [9.056, 7.408, 18.343], [3.748, 9.63, 22.311], [3.778, 4.685, 20.211], [2.026, 4.471, 18.263], [7.248, 5.75, 23.805], [3.807, 7.155, 19.974], [8.998, 8.516, 22.037], [2.11, 7.385, 18.25], [9.113, 0.73, 19.593], [5.498, 3.265, 22.033], [0.256, 5.75, 23.808], [1.994, 1.791, 23.419], [0.211, 8.047, 16.62], [5.677, 1.376, 16.287], [9.094, 6.462, 16.432], [3.909, 1.964, 15.622], [0.249, 9.631, 22.313], [0.243, 0.496, 23.788], [9.0, 7.048, 23.433], [0.382, 8.507, 18.652], [7.247, 4.384, 22.33], [5.516, 7.991, 18.15], [3.745, 2.939, 23.848], [0.252, 8.194, 23.846], [3.28, 8.434, 14.616], [1.821, 9.91, 18.211], [7.356, 9.171, 14.314], [7.263, 8.002, 8.258], [7.897, 8.092, 16.119], [8.62, 7.948, 13.296], [3.638, 8.737, 18.564], [0.029, 9.843, 15.865], [8.977, 0.242, 14.772], [3.572, 9.82, 20.173], [0.399, 1.87, 19.563], [6.637, 5.515, 13.856], [9.065, 2.253, 14.714], [10.218, 2.724, 16.258], [1.765, 0.298, 15.648], [1.898, 4.153, 12.394], [7.368, 4.652, 19.908], [9.739, 10.369, 11.807]]}, "structure_after_r2SCAN": {"cell_angstrom": [10.5, 10.5, 29.0], "elements": "Si O O Si O O O O O O O O O O Si O O O O Si O Si O Si O O O Si O O Si O Si Si O O O O O Si O O Si Si Si Si Si O O O O O O Si Si O O O Si Si Si Si O O O O O O Si Si O O O O O Hf O O Hf Hf O O O Hf Hf O Hf O Hf O O Hf O O O O O O O O O O Hf Hf O Hf O Hf Hf Hf O O Hf O O O O O O O O Hf O O O O O O Hf O O Hf O Hf Hf O Hf O Hf Hf Hf O O O Rb O Zr Rb O O Zr Zr O O O Rb Zr O O O O Rb", "tags": "011000001100101101111111010100100110011011101011111001101100001100000110122221121212221222111222221221211121111121112211121121211222111122212122111111111111111111", "positions_angstrom": [[5.218, 5.362, 7.912], [2.115, 6.032, 10.217], [8.384, 3.904, 9.296], [4.324, 3.213, 6.023], [1.137, 1.319, 5.838], [6.629, 0.207, 6.041], [0.399, 10.289, 7.993], [4.559, 6.758, 7.353], [3.794, 3.906, 10.306], [2.804, 1.692, 12.596], [2.836, 3.386, 5.381], [2.194, 7.564, 6.568], [1.0, 8.318, 9.807], [7.838, 1.337, 8.158], [0.948, 2.723, 9.121], [9.793, 6.288, 9.896], [4.456, 1.588, 6.151], [9.048, 9.263, 9.543], [5.894, 8.008, 13.164], [3.259, 0.683, 16.068], [5.583, 5.578, 9.46], [4.393, 9.862, 9.408], [3.63, 0.455, 10.319], [6.832, 2.488, 11.864], [0.028, 6.51, 5.42], [0.599, 8.696, 13.806], [10.154, 7.907, 7.574], [0.736, 6.874, 10.477], [5.563, 3.87, 5.146], [4.366, 4.037, 7.445], [1.512, 2.565, 12.127], [4.326, 9.26, 6.2], [7.028, 4.199, 5.848], [9.62, 4.93, 9.035], [0.664, 6.888, 12.057], [3.38, 8.829, 8.565], [7.637, 2.713, 6.057], [5.424, 9.082, 10.468], [7.666, 2.615, 13.197], [1.472, 2.885, 6.117], [4.213, 5.653, 11.842], [7.006, 10.126, 12.576], [5.71, 9.264, 12.142], [0.607, 7.782, 6.25], [2.835, 4.955, 11.174], [0.201, 0.11, 6.371], [10.316, 7.352, 13.358], [6.395, 4.046, 11.439], [0.176, 2.265, 12.934], [2.677, 1.608, 17.293], [4.326, 10.027, 12.624], [1.792, 2.91, 7.709], [9.182, 0.542, 6.06], [5.131, 4.746, 10.785], [8.481, 2.255, 9.308], [9.522, 5.233, 7.47], [7.762, 1.844, 10.682], [1.546, 2.192, 10.509], [10.381, 8.952, 8.806], [7.81, 1.194, 6.556], [5.103, 0.162, 6.593], [3.623, 8.076, 7.139], [0.512, 4.238, 9.401], [10.04, 1.936, 9.039], [5.194, 0.178, 8.2], [0.514, 9.245, 5.536], [6.644, 5.122, 7.143], [0.252, 3.848, 5.644], [9.777, 5.136, 5.882], [4.001, 0.927, 11.858], [5.363, 1.797, 11.853], [8.309, 4.967, 5.161], [7.726, 9.663, 19.254], [5.742, 8.152, 21.573], [5.743, 5.433, 21.389], [2.245, 6.687, 22.97], [2.244, 5.434, 21.389], [9.85, 4.749, 17.598], [9.271, 5.691, 19.375], [5.74, 1.432, 22.962], [10.275, 6.031, 14.288], [3.99, 0.139, 23.327], [5.917, 1.972, 17.854], [7.491, 9.27, 21.859], [0.492, 4.024, 21.876], [2.239, 2.907, 21.58], [7.534, 8.324, 17.784], [7.488, 2.579, 23.396], [9.239, 1.432, 22.965], [9.242, 2.91, 21.584], [6.98, 9.647, 16.096], [4.086, 3.025, 18.24], [8.894, 2.162, 18.328], [7.491, 7.834, 23.393], [2.235, 0.183, 21.376], [9.246, 5.438, 21.395], [9.238, 0.185, 21.376], [2.244, 8.154, 21.572], [0.54, 6.758, 19.634], [0.49, 2.578, 23.398], [5.74, 0.181, 21.375], [5.615, 4.504, 17.694], [3.992, 4.022, 21.869], [2.37, 0.422, 19.293], [0.464, 4.222, 19.745], [5.743, 5.827, 19.27], [3.993, 7.835, 23.391], [2.26, 5.585, 19.298], [7.47, 3.418, 17.549], [0.494, 3.048, 17.882], [7.96, 4.637, 15.992], [3.749, 1.756, 19.625], [5.743, 6.686, 22.972], [7.46, 6.884, 19.414], [4.32, 10.033, 16.669], [0.442, 9.54, 19.756], [7.488, 0.137, 23.332], [3.995, 5.39, 23.344], [7.561, 2.045, 15.824], [9.729, 9.83, 17.431], [9.24, 7.176, 17.866], [3.993, 9.27, 21.855], [4.03, 4.353, 19.755], [2.292, 4.104, 17.836], [7.493, 5.39, 23.349], [3.997, 6.804, 19.526], [9.243, 8.156, 21.581], [2.28, 7.002, 17.768], [9.368, 0.388, 19.185], [5.742, 2.906, 21.577], [0.5, 5.391, 23.352], [2.238, 1.432, 22.963], [0.38, 7.846, 16.149], [6.018, 0.877, 16.246], [9.356, 6.075, 16.041], [4.4, 1.629, 15.327], [0.494, 9.272, 21.857], [0.487, 0.137, 23.332], [9.245, 6.689, 22.977], [0.584, 8.18, 18.195], [7.492, 4.024, 21.874], [5.681, 7.53, 17.689], [3.99, 2.58, 23.393], [0.497, 7.835, 23.391], [3.187, 7.844, 14.222], [2.029, 9.562, 17.682], [7.592, 8.878, 14.206], [7.272, 7.903, 8.433], [7.924, 7.407, 15.648], [8.814, 7.838, 13.018], [3.827, 8.329, 18.099], [0.366, 9.739, 15.578], [9.184, 0.016, 14.54], [3.8, 9.452, 19.68], [0.67, 1.516, 19.15], [5.972, 5.191, 14.336], [9.19, 2.052, 14.54], [10.472, 2.404, 15.982], [2.137, 0.074, 15.104], [1.898, 4.169, 12.204], [7.588, 4.327, 19.486], [9.849, 10.354, 11.735]]}, "run_times": ["melt and quench of 2 cells with the learned potential PET-MAD, 64 runs (162 atoms): 2,123 to 4,220 s each on 4 vCPUs (AMD EPYC, Intel Xeon).", "r²SCAN relaxation, 127 runs (162 atoms): 100 to 1,238 s each on 16 vCPUs (AMD EPYC, Intel Xeon).", "HSE06 single point, 4 runs (162 atoms): 411 to 592 s each on 16 vCPUs (AMD EPYC)."]}